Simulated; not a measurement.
{"formula": "Ru2FeSn", "space_group": "Fm-3m", "property": "band gap", "method": {"name": "HSE06, without phonons or spin–orbit coupling", "program": "dft", "known_error": "In our tests HSE06 closed several narrow gaps, of up to 0.3 eV, and an optical one of 0.75 eV. A zero can also be false where the real crystal has a lower symmetry."}, "notes": ["The remaining notes are on the crystal's structure and ground state.", "r²SCAN can give a metal moments that are too large, or that the real one lacks, and can choose the wrong order."], "structure": {"cell": {"a": 6.184}, "sites": [["Ru", "8c", 0.25, 0.25, 0.25], ["Fe", "4a", 0, 0, 0], ["Sn", "4b", 0.5, 0.5, 0.5]], "relaxed_in": "r²SCAN", "starting_structure": "a measured one from the Crystallography Open Database"}, "values": {"band_gap_eV": 0.0}, "ground_state": {"method": "r²SCAN", "program": "dft", "energy_above_hull_meV_per_atom": 0, "band_gap_eV": 0.0, "band_gap_with_spin_orbit_eV": 0.0, "magnetic_order": "ferromagnetic"}, "notes_on_the_results": {"notes": ["Neither spin has a gap at the Fermi level in HSE06."]}, "run_times": {"this_property": ["HSE06 single point with band energies (4 atoms, 6×6×6 k-mesh, bands at 4 k-points, spin-polarised): 29 s on 16 vCPUs (AMD EPYC).", "HSE06 single point (4 atoms, 6×6×6 k-mesh, spin-polarised): 16 s on 16 vCPUs (Intel Xeon).", "Together these used 12 vCPU-minutes."]}}